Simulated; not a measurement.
{"formula": "Fr2MoOF5", "space_group": "I4mm", "property": "magnetic ground state among collinear orders", "method": {"name": "r²SCAN+U (U = 2.7 eV on Mo)", "program": "dft", "known_error": "On oxides and halides with a U in our tests, it told rightly whether a magnet has a net moment or is an antiferromagnet in 158 of 184, missed measured ordered moments by 0.3 μB on average, and gave an order to 10 of 11 that really have none."}, "notes": ["The moments are spins alone, and a site's is that within a sphere whose radius is about 0.4 of its atom's shortest bond. That holds only a third to three quarters of a 4d or 5d ion's spin.", "A label such as F2 counts that element's sites, in the structure's order.", "The values with spin–orbit coupling rest on a further run, with no atom moved and the spins started along c. All the others leave it out.", "Nearly all the compounds of Fr from which the hull is built are copies of like elements' compounds, so a missing competing phase is likelier than usual.", "The gap in r²SCAN+U may be too narrow, but a U on Mo or W can also open a gap in a crystal that is really a metal.", "A U can give moments to a compound with one d electron that really has none, as it does the metal SrVO₃, and VO₂, whose ions really pair."], "caution": "Some of these results are doubtful; see the notes after them.", "structure": {"cell": {"a": 6.626, "c": 9.248}, "sites": [["Fr", "4b", 0, 0.5, 0], ["Mo", "2a", 0, 0, 0.2385], ["O", "2a", 0, 0, 0.0542], ["F", "2a", 0, 0, 0.4561], ["F", "8c", 0.209, 0.209, 0.2607]], "relaxed_in": "r²SCAN+U (U = 2.7 eV on Mo)", "starting_structure": "a guess, made by putting other elements into another crystal's structure, with its cell estimated from like compounds, by learned potentials and a fit to DFT's volumes"}, "values": {"magnetic_order": "ferromagnetic", "kind_of_order_is_decided_in_this_method": false, "net_moment_μB_per_formula_unit": 1.0, "magnetisation_T": 0.057, "site_moments_μB": {"Mo": 0.46, "O": -0.09, "F2": 0.03}, "with_spin_orbit": {"sizes_of_spin_moments_μB": {"Mo": 0.45}, "net_spin_moment_μB_per_formula_unit": 1.0}, "without_it_on_the_same_k_points": {"sizes_of_spin_moments_μB": {"Mo": 0.46}, "net_spin_moment_μB_per_formula_unit": 1.0}}, "ground_state": {"method": "r²SCAN+U", "program": "dft", "energy_above_hull_meV_per_atom": 0}, "notes_on_the_results": {"notes": ["The lowest orders that were compared lie within 1 meV per magnetic atom of each other, so in this method the crystal would order only below about 10 K, if at all, unless other pairs of spins couple more strongly.", "The magnetic order is undecided, since the lowest states are too close to rank with confidence. One of them has opposed spins and no net moment, and the values are for another.", "This is the lowest state found from five collinear starts. With the full k-points, and relaxed only where that promised a gain, the best other state, in which the share of Mo–Mo pairs that are opposed is half at 6.58 Å and all at 6.63 Å, lies within 0.1 meV per Mo of it. The gap depends on the order: in r²SCAN+U and on the same k-points, another state, with opposed spins and no net moment, has a gap that is 0.07 eV wider.", "The electrons with a U may settle in several states, and this is the lowest that a search found in this cell."]}}